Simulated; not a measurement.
{"formula": "Zr3PdN", "space_group": "Cmcm", "property": "plasma frequency and Fermi velocity", "method": {"name": "r²SCAN", "program": "The DFT code and BoltzTraP2 26.3.1", "known_error": "In our tests on 28 metals, its plasma frequencies missed the measured ones by 13% in the median and were mostly too high, most of all in the magnets Fe and FeSn, at 1.7 and 2.6 times the measured."}, "notes": ["BoltzTraP2 interpolated the bands from 220 irreducible k-points. The sums over the Fermi surface are at 300 K, without spin–orbit coupling. The plasma frequency is Drude's, unscreened. All electrons are taken to have one mean free path λ, which isn't calculated. Correlations that make electrons heavier are left out."], "structure": {"cell": {"a": 3.336, "b": 11.466, "c": 8.952}, "sites": [["Zr", "4c", 0, 0.0548, 0.25], ["Zr", "8f", 0, 0.373, 0.0556], ["Pd", "4c", 0, 0.7509, 0.25], ["N", "4a", 0, 0, 0]], "relaxed_in": "r²SCAN", "starting_structure": "a calculated one from the Alexandria database"}, "values": {"plasma_frequency_eV": 3.37, "rms_fermi_velocity_1e5_m_per_s": 3.82, "resistivity_times_mean_free_path_1e-16_ohm_m2": 17.2, "lowest_plasma_frequency_eV": 2.9, "highest_plasma_frequency_eV": 3.74, "resistivity_times_mean_free_path_along_best_axis_1e-16_ohm_m2": 14.7, "resistivity_times_mean_free_path_along_worst_axis_1e-16_ohm_m2": 24.1}, "ground_state": {"method": "r²SCAN", "program": "dft", "energy_above_hull_meV_per_atom": 0, "magnetic_order": "none"}, "notes_on_the_results": {"notes": ["The plasma frequency is 3.74 eV along a, 3.43 along b and 2.90 along c, with a root mean square of 3.37. On their own k-mesh, these sums have 0.51 states per eV and atom at the Fermi level.", "The resistivity times λ is 14.7 × 10⁻¹⁶ Ω m² along a, 15.5 along b and 24.1 along c, with a harmonic mean of 17.2."]}, "run_times": {"this_property": ["r²SCAN single point with band energies, 3 runs (10 atoms, 288 k-points): from 11 s (bands at 88 k-points) to 17 s (bands at 320 k-points) on 16 vCPUs (AMD EPYC), summing to 45 s.", "BoltzTraP2, band interpolation and Boltzmann transport, 2 runs (10 atoms): 4 s (7 bands, 88 irreducible k-points) and 4 s (6 bands, 220 irreducible k-points) on 4 vCPUs (AMD EPYC).", "Together these used 13 vCPU-minutes."]}}